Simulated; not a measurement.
{"formula": "LiBa3Pu2O9", "space_group": "P1", "property": "altermagnetism and spin splitting", "method": {"name": "r²SCAN+U (U = 1 eV on Pu)", "program": "dft", "known_error": "Its classing of a given order agreed with a second analysis for all 137 antiferromagnets in our tests, so it is as sure as the calculated order and structure."}, "notes": ["These values belong to the calculated collinear order, which may well not be the real one, and another order would have others.", "The values leave out spin–orbit coupling.", "The remaining notes are on the crystal's structure and ground state.", "The moments on plutonium are the spins alone, without the orbital moment, which opposes the spin and is usually as large or larger. The real moments on plutonium, and their order, may be quite different, or they may vanish.", "With spin–orbit coupling a gap in r²SCAN+U is usually too narrow, so it needn't be nearer the real one than the gap without.", "r²SCAN+U can choose the wrong magnetic order, or give one to a crystal that really has none.", "With a U, an order of the f orbitals can distort a crystal far more than it really does."], "caution": "The crystal's structure or ground state is in some doubt; see the notes after the results.", "values": {"is_altermagnet": false, "largest_spin_moment_within_a_sphere_μB": 2.73}, "structure": {"cell": {"a": 6.003, "b": 6.006, "c": 7.452, "alpha": 89.4, "beta": 89.91, "gamma": 60.18}, "sites": [["Li", "1a", 0, 0, 0], ["Ba", "1a", 0.3298, 0.3413, 0.8795], ["Ba", "1a", 0.6599, 0.6804, 0.1699], ["Ba", "1a", 0.9912, 0.0192, 0.529], ["Pu", "1a", 0.3265, 0.3511, 0.3551], ["Pu", "1a", 0.6589, 0.6814, 0.6974], ["O", "1a", 0.1614, 0.6474, 0.1879], ["O", "1a", 0.2, 0.1545, 0.2101], ["O", "1a", 0.3418, 0.8382, 0.8583], ["O", "1a", 0.4562, 0.5608, 0.5102], ["O", "1a", 0.5009, 0.0475, 0.5425], ["O", "1a", 0.6521, 0.1933, 0.2103], ["O", "1a", 0.8187, 0.3408, 0.8403], ["O", "1a", 0.8383, 0.8182, 0.8584], ["O", "1a", 0.9841, 0.5131, 0.5087]], "relaxed_in": "r²SCAN+U (U = 1 eV on Pu)", "starting_structure": "a calculated one from the Alexandria database"}, "ground_state": {"method": "r²SCAN+U", "program": "dft", "energy_above_hull_meV_per_atom": 40, "magnetic_order": "antiferromagnetic", "kind_of_order_is_decided_in_this_method": false}, "notes_on_the_results": {"notes": ["In the calculated order, spins are opposed in all of the Pu1–Pu2 pairs at 4.30 Å and in all at 4.32 Å. An element's sites are numbered as they come in the structure. The real crystal's pattern can be another.", "It isn't an altermagnet, since a translation takes one spin's atoms to the other's, which makes the two spins' bands the same at every k-point. None of the orders that were searched is one.", "The remaining notes are on the crystal's structure and ground state.", "The crystal's relaxation began in space group P-3m1 with 15 atoms in the primitive cell, and didn't keep that symmetry.", "The magnetic order is undecided, since the lowest states are too close to rank with confidence."]}}